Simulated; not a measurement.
{"formula": "KVCl3", "space_group": "P6_3/mmc", "property": "refractive index and optical absorption", "method": {"name": "r²SCAN+U+rVV10 by independent particles, moved to HSE06's gap, without excitons, local fields, phonons or spin–orbit coupling", "program": "dft", "known_error": "We have no test on magnets, and in our tests on 54 other crystals with direct gaps over 1.2 eV, it missed the refractive index measured below the gap by 3% on average."}, "notes": ["In a magnet one shift for all transitions is crude, and those within an ion's own shell, which colour many such crystals, are missing.", "The onsets share the error of HSE06's gap. In our tests on 44 magnetic insulators of 3d metals, HSE06 missed the measured gap, mostly an edge of absorption, by 0.7 eV on average, and was usually too wide.", "The remaining notes are on the crystal's structure and ground state.", "In our tests on five chlorides and bromides, the gap in r²SCAN with a U was up to 1.5 eV too narrow.", "r²SCAN+U+rVV10 can choose the wrong magnetic order, or give one to a crystal that really has none."], "caution": "The crystal's structure or ground state is in some doubt; see the notes after the results.", "structure": {"cell": {"a": 6.886, "c": 5.927}, "sites": [["K", "2c", "1/3", "2/3", 0.25], ["V", "2a", 0, 0, 0], ["Cl", "6h", 0.8339, 0.6678, 0.25]], "relaxed_in": "r²SCAN+U+rVV10 (U = 1 eV on V)", "starting_structure": "a calculated one from the Materials Project"}, "values": {"refractive_index_at_long_wavelengths": 1.75, "electronic_permittivity": 3.05, "refractive_index_at_589_nm": 1.77, "refractive_index_at_589_nm_by_polarisation": {"across c": 1.75, "along c": 1.82}, "birefringence_at_long_wavelengths": 0.063, "birefringence_at_589_nm": 0.073, "abbe_number": 39, "onset_of_direct_absorption_at_1_per_μm_eV": 4.46, "onset_above_band_gap_eV": 0.11, "onset_of_direct_absorption_at_10_per_μm_eV": 5.17, "direct_absorption_at_589_nm_per_μm": 0, "efficiency_of_an_ideal_solar_cell_0.5_μm_thick_by_direct_absorption_percent": 0.0}, "ground_state": {"method": "r²SCAN+U+rVV10", "program": "dft", "energy_above_hull_meV_per_atom": 11, "magnetic_order": "antiferromagnetic"}, "notes_on_the_results": {"notes": ["Every transition is moved up by 1.02 eV, which makes the least direct gap 4.37 eV, as in HSE06. The band gap in HSE06 is 4.35 eV, and without phonons nothing is absorbed between the two.", "The transition across r²SCAN+U+rVV10's least direct gap is forbidden or nearly so: its Kane energy 2|p|²/m is under 0.01 eV. The first transition at that point whose mean Kane energy is 1 eV or more lies 2.59 eV higher.", "The polarisations' onsets lie close together: their spread, from where one reaches 1 per μm to where all do, is 0.01 eV.", "Up to 11 eV, the mean ε₂, smoothed by 0.1 eV, has peaks of 0.23 at 4.6 eV, 1.3 at 5.3 eV, 2.0 at 7.1 eV and 4.3 at 8.2 eV.", "The remaining notes are on the crystal's structure and ground state.", "The crystal lies 11 meV per atom above another structure of this formula, one built by analogy with a form of KMnCl₃, in space group Pnma."]}, "run_times": {"this_property": ["HSE06 single point with band energies (20 atoms, 18 k-points, bands at 8 k-points, spin-polarised): 95 s on 16 vCPUs (Intel Xeon).", "r²SCAN+U+rVV10 single point with independent-particle optics (20 atoms, 80 k-points, 40-point k-mesh for the optics, 195 bands, k·p interpolation between the k-points, spin-polarised): 55 s on 16 vCPUs (AMD EPYC).", "r²SCAN+U+rVV10 single point with independent-particle optics (20 atoms, 80 k-points, 1 k-point for the optics, 60 empty bands, spin-polarised): 25 s on 16 vCPUs (AMD EPYC).", "Together these used 47 vCPU-minutes."]}}